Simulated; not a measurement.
{"formula": "C3H6MnN4O4", "space_group": "Pca2_1", "property": "relaxed structure and formation energy", "method": {"name": "r²SCAN+rVV10", "program": "dft", "known_error": "On molecular and organic crystals with hydrogen in our tests, none with a Hubbard U, it put 14 formation energies 0.1 eV per atom below their measured enthalpies, and made volumes 5% too small, on average. Its competing phases and elements may have used any of our builds. Put on one zero, their energies agreed within 0.13 meV per atom in nine of ten, but about one magnetic run in fifty ended in another state."}, "notes": ["The hull is built from a list of measured and predicted phases of these elements, in the same method. Most of those were relaxed by a learned potential and then loosely by DFT, which in a few left the potential's cell as it was.", "In our tests the cohesive energies of 22 transition metals missed by 0.4 eV per atom on average, and a compound carries its elements' errors in proportion.", "The formation energy leaves out zero-point energy, which matters with so much hydrogen.", "An organic compound can lie far above the hull and still keep, since its bonds change only over high barriers.", "The groups are judged by their atoms' distances, and leave out bonds to metals.", "A label such as C1 counts that element's sites, in the structure's order.", "The formation energy is relative to antiferromagnetic δ-Mn (lower in r²SCAN+rVV10 than its usual form), graphite, O₂ molecules, N₂ molecules and H₂ molecules.", "Our list of phases has no other structure of this formula, so none was compared.", "Without a U, the gap in r²SCAN+rVV10 of a compound with moments on an open d shell can be several times too narrow.", "r²SCAN+rVV10 can choose the wrong magnetic order, or give one to a crystal that really has none."], "caution": "Some of these results are doubtful; see the notes after them.", "structure": {"cell": {"a": 9.741, "b": 8.371, "c": 8.108}, "sites": [["Mn", "4a", 0.0617, 0.2474, 0], ["C", "4a", 0.1849, 0.9913, 0.4661], ["C", "4a", 0.2477, 0.7021, 0.423], ["C", "4a", 0.2496, 0.8667, 0.855], ["O", "4a", 0.0442, 0.2464, 0.7287], ["O", "4a", 0.0657, 0.9675, 0.5217], ["O", "4a", 0.0718, 0.2669, 0.2626], ["O", "4a", 0.2506, 0.1179, 0.4949], ["N", "4a", 0.1413, 0.632, 0.4984], ["N", "4a", 0.1465, 0.6021, 0.9146], ["N", "4a", 0.1836, 0.4852, 0.5371], ["N", "4a", 0.1899, 0.468, 0.986], ["H", "4a", 0.0018, 0.3299, 0.3241], ["H", "4a", 0.0546, 0.1497, 0.6622], ["H", "4a", 0.0903, 0.3306, 0.6645], ["H", "4a", 0.1486, 0.2498, 0.3362], ["H", "4a", 0.1442, 0.8998, 0.8265], ["H", "4a", 0.1907, 0.8682, 0.2403]], "relaxed_in": "r²SCAN+rVV10", "before_relaxation": {"source": "a measured one from the Crystallography Open Database", "space_group": "Pca2_1", "cell": {"a": 9.729, "b": 8.443, "c": 8.443}, "sites": [["Mn", "4a", 0.0641, 0.2469, 0], ["C", "4a", 0.1838, 0.9897, 0.4674], ["C", "4a", 0.2482, 0.7037, 0.423], ["C", "4a", 0.2494, 0.8694, 0.8603], ["O", "4a", 0.0563, 0.2469, 0.7368], ["O", "4a", 0.0646, 0.965, 0.5193], ["O", "4a", 0.0763, 0.272, 0.2534], ["O", "4a", 0.2482, 0.1146, 0.501], ["N", "4a", 0.1412, 0.6355, 0.4939], ["N", "4a", 0.1461, 0.6057, 0.9143], ["N", "4a", 0.1826, 0.4889, 0.5324], ["N", "4a", 0.1904, 0.4716, 0.9827], ["H", "4a", 0.0074, 0.3177, 0.2858], ["H", "4a", 0.082, 0.161, 0.6833], ["H", "4a", 0.0911, 0.3287, 0.7031], ["H", "4a", 0.145, 0.267, 0.2883], ["H", "4a", 0.1545, 0.9003, 0.8429], ["H", "4a", 0.2044, 0.8712, 0.2586]]}}, "values": {"formation_energy_eV_per_atom": -0.64, "energy_above_hull_meV_per_atom": 175, "cohesive_energy_eV_per_atom": 4.59, "band_gap_eV": 2.84, "gap_is_direct": false, "least_direct_gap_eV": 2.85, "density_g_per_cm3": 2.18, "volume_Å3_per_atom": 9.18, "magnetic_order": "antiferromagnetic", "kind_of_order_is_decided_in_this_method": true, "net_moment_μB_per_formula_unit": 0.0, "covalent_groups_of_non_metals_per_formula_unit": {"C3H2N4O2": 1, "H2O": 2}, "dimensions_of_bonding": 2, "is_polar": true, "nearest_neighbours_Å": {"O–H": 0.97, "C–H": 1.09, "C–O": 1.26, "N–N": 1.31, "C–N": 1.33, "Mn–O": 2.13}, "neighbours": {"Mn": "4 O at 2.13 to 2.21 Å and 2 N at 2.22 and 2.23 Å [MnO₄N₂ octahedron, angles 82 to 97°]", "C1": "2 O at 1.26 Å (122° apart) and 1 C at 1.52 Å", "C2": "2 N at 1.33 and 1.34 Å (110° apart) and 1 C at 1.48 Å", "C3": "2 H at 1.09 and 1.10 Å (108° apart) and 2 C at 1.48 and 1.52 Å (C–C–C 114°)", "O1 and O3": "2 H at 0.97 to 1.00 Å (105 to 107° apart) and 1 Mn at 2.14 to 2.21 Å", "O2 and O4": "1 C at 1.26 Å and 1 Mn at 2.13 to 2.19 Å (C–O–Mn 128 to 150°)", "N1": "1 N at 1.33 Å, 1 C at 1.34 Å (N–N–C 106°) and 1 Mn at 2.22 Å", "N2": "1 C at 1.33 Å and 1 N at 1.33 Å (C–N–N 105°)", "N3": "2 N at 1.31 and 1.33 Å (108° apart)", "N4": "2 N at 1.31 and 1.33 Å (110° apart) and 1 Mn at 2.23 Å", "H1": "1 O at 1.00 Å, facing 1 N at 1.72 Å (O–H···N 165°)", "H2 and H4": "1 O at 0.97 to 0.98 Å, facing 1 O at 1.91 to 1.97 Å (O–H···O 151 to 176°)", "H3": "1 O at 0.98 Å, facing 1 N at 1.89 Å (O–H···N 177°)", "H5 and H6": "1 C at 1.09 to 1.10 Å"}, "lowest_mixture_of_other_formulas": [{"formula": "NH4CH2O2N", "space_group": "Ibam", "share_of_atoms": 0.611, "formation_energy_eV_per_atom": -0.731, "structure_is_from": "the Materials Project"}, {"formula": "N2", "space_group": "P4_2/mnm", "share_of_atoms": 0.111, "formation_energy_eV_per_atom": -0.047, "structure_is_from": "the Materials Project"}, {"formula": "MnCO3", "space_group": "R-3c", "share_of_atoms": 0.111, "formation_energy_eV_per_atom": -1.782, "structure_is_from": "the Materials Project"}, {"formula": "C", "share_of_atoms": 0.089}, {"formula": "Mn3O4", "space_group": "I4_1/amd", "share_of_atoms": 0.078, "formation_energy_eV_per_atom": -2.125}], "energy_above_that_mixture_meV_per_atom": 175}, "measured": ["The calculation began from the structure of COD 4507157 (Tseng et al., Crystal Growth & Design, 2013, doi:10.1021/cg3009249).", "Measured: volume 9.63 Å³/atom (293 K, diffraction)."], "notes_on_the_results": {"notes": ["DFT reaches this structure both by itself and after a learned potential has taken the relaxation's first steps. No distortion of lower symmetry was looked for, except any that an order of spins or orbitals brings, so the crystal may be unstable against one.", "The strongest bonds, judged by their lengths, form layers, and the shortest contact between those is N–H at 1.72 Å. Between atoms other than H it is O–N at 2.69 Å.", "In rougher runs, whose k-points may differ, another magnetic order lies only 2.5 meV per Mn above the one that is given, and has a gap in r²SCAN+rVV10 that is about 0.3 eV narrower.", "The band gap is indirect, from the zone-boundary point k = (0.5, 0, 0) to the zone-boundary point k = (0, 0.5, 0). The least direct gap lies at the zone-boundary point k = (0, 0.5, 0). Here k is in the reciprocal axes of the conventional cell."]}, "run_times": {"relaxation_and_ground_state": ["The learned potential PET-OMat, first guess at the structure, which DFT may not use (72 atoms): 31 s on 4 vCPUs (AMD EPYC).", "r²SCAN+rVV10 single point, 16 runs (spin-polarised): from 15 s (72 atoms, 16 k-points, light settings) to 31 s (144 atoms, 8 k-points, light settings) on 16 vCPUs (AMD EPYC), summing to 6.2 min.", "r²SCAN+rVV10 relaxation, 4 runs (72 atoms, spin-polarised): from 41 s (8 k-points, 11 steps) to 2.0 min (72 k-points, 5 steps) on 16 vCPUs (AMD EPYC), summing to 5.4 min.", "r²SCAN+rVV10 single point with band energies, 2 runs (72 atoms, 72 k-points, spin-polarised): 80 s (bands at 19 k-points) and 2.0 min (bands at 57 k-points) on 16 vCPUs (AMD EPYC).", "Together these used 4.0 vCPU-hours."]}}